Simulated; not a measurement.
{"formula": "PrPdZn", "space_group": "P-62m", "property": "surface energy and work function", "of": {"face": "(1 0 -1 0)", "terminations": ["PrPdZn, with Zn at 1.54 Å beneath it as cut", "Zn, with Pd at 0.61 Å beneath it as cut"]}, "method": {"name": "r²SCAN on a slab", "program": "our DFT code", "known_error": "In our r²SCAN tests, work functions were 0.2 eV too low on average and up to 0.7 (37 faces of 16 crystals), and five elements' mean surface energies within 21% of measurement; compounds' are untested."}, "notes": ["The surface stress is rough: in our test on one face of a metal, it went from 0.8 to 1.9 N/m with the mesh and the thickness.", "The cut breaks 13.5 Pr–Zn (3.32 Å), 10.1 Pd–Zn (2.67 to 2.90 Å), 10.1 Pr–Pd (3.01 to 3.05 Å), 6.7 Pr–Pr (3.90 Å) and 6.7 Zn–Zn (3.07 Å) bonds per nm², for the two new faces together.", "The slab's two sides differ, so its energy and stress are their means, and any pair of numbers is in the order of the terminations.", "The slab is bare and stoichiometric. A learned potential (PET-OMat) chose its cut and starting positions, from which r²SCAN relaxed it, with its middle held. A reconstruction may have been missed, and no other thickness was tried.", "The remaining notes are on the crystal's structure and ground state.", "A real form can lie above another if it is made at high pressure or temperature. DFT can also misrank two forms, as r²SCAN puts rutile above anatase, and hcp Co above bcc.", "Pr is calculated as trivalent, with its 4f electrons held in the core, so their moment and levels are left out. Its PAW file is pslibrary's, regenerated with an added f projector that was set by agreement with VASP."], "caution": "The crystal's structure or ground state is in some doubt; see the notes after the results.", "structure": {"cell": {"a": 7.441, "c": 3.984}, "sites": [["Pr", "3f", 0.4101, 0, 0], ["Pd", "1a", 0, 0, 0], ["Pd", "2d", "1/3", "2/3", 0.5], ["Zn", "3g", 0.7617, 0, 0.5]], "relaxed_in": "r²SCAN", "starting_structure": "a calculated one from the Materials Project", "slab": {"atoms": 18, "thickness_A": 12.9, "surface_cell": {"a": 3.98, "b": 7.44, "gamma": 90.0}}}, "values": {"mean_surface_energy_J_per_m2": 1.14, "work_function_eV": [3.03, 3.8], "mean_tensile_surface_stress_averaged_over_directions_N_per_m": 0.4, "outer_atoms_move_out_from_slab_middle_A": [{"Pr": -0.01, "Pd": -0.22, "Zn": -0.15}, {"Zn": -0.26}]}, "ground_state": {"method": "r²SCAN", "program": "our DFT code", "energy_above_hull_meV_per_atom": 15, "magnetic_order_without_4f_moments": "none"}, "notes_on_the_results": {"notes": ["Another cut of this face gives 1.14 J/m², as the mean of its two sides.", "Another cut of this face gives 1.26 J/m².", "The remaining notes are on the crystal's structure and ground state.", "The crystal lies 15 meV per atom above another structure of this formula, one built by analogy with a form of LaPdZn, in space group Pnma."]}, "run_times": {"this_property": ["The learned potential PET-OMat, first guess at the structure, which DFT may not use (9 atoms): 8 s on 4 vCPUs (AMD EPYC).", "The learned potential PET-OMat, screening and relaxations of candidate slabs, 3 runs (at most 112 atoms): from 36 s (1 face) to 3.5 min (10 faces) on 16 vCPUs (AMD EPYC), summing to 5.2 min.", "Our DFT code, r²SCAN relaxation in a fixed cell, 5 runs (cell with vacuum): from 37 s (18 atoms, 50 k-points, 5 steps) to 71 s (36 atoms, 25 k-points, 4 steps) on 16 vCPUs (AMD EPYC), summing to 3.8 min.", "Our DFT code, r²SCAN single point, 5 runs (cell with vacuum): from 23 s (27 atoms, 64 k-points) to 66 s (36 atoms, 49 k-points) on 16 vCPUs (AMD EPYC), summing to 3.5 min.", "Our DFT code, r²SCAN single point, 3 runs (9 atoms): from 34 s (1,088 k-points) to 2.1 min (1,232 k-points) on 4 vCPUs (AMD EPYC), summing to 4.7 min.", "Together these used 3.6 vCPU-hours.", "These runs were for 5 cuts of its faces together."]}}